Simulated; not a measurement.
{"formula": "CrTa3Se8", "space_group": "P-6m2", "property": "Bader charges", "method": {"name": "r²SCAN+rVV10, with Bader's analysis of the density", "program": "our DFT code", "known_error": "In our tests on over 100 crystals, our DFT code's and VASP's mean charges of an element differed by 0.01 e in the median, and by about 0.3 e at most, in perchlorates, where our DFT code's match a calculation with all the electrons."}, "notes": ["Sites are numbered by element in the order of the structure's list, and are given only where an element's atoms differ by 0.05 e or more.", "A Bader charge is not an oxidation state: in a salt it's usually smaller, and in an alloy it also counts how the atoms share the space.", "Our own script averages the atoms' charges, and gives any maximum of the density on a bond between two like atoms of a non-metal or metalloid to those atoms.", "Electrons between the atoms, as in an electride, count as an atom's unless the density has a maximum there.", "The values leave out spin–orbit coupling.", "The remaining notes are on the crystal's structure and ground state.", "Without a U, r²SCAN+rVV10 can turn an insulating sulfide or selenide with moments into a metal, as r²SCAN did GaV₄S₈ in our tests, though most such metals had no gap in HSE06 either.", "r²SCAN+rVV10 can give a metal moments that are too large, or that the real one lacks, and can choose the wrong order."], "caution": "The crystal's structure or ground state is in some doubt; see the notes after the results.", "values": {"mean_charges_e": {"Cr": 1.16, "Ta": 1.63, "Se": -0.76}, "charges_of_unlike_sites_e": {"Se1": -0.81, "Se2": -0.59, "Se3": -0.81, "Se4": -0.82}, "mean_basin_volumes_Å3": {"Cr": 10.6, "Ta": 13.8, "Se": 26.1}}, "structure": {"cell": {"a": 3.433, "c": 25.543}, "sites": [["Cr", "1a", 0, 0, 0], ["Ta", "1d", "1/3", "2/3", 0.5], ["Ta", "2g", 0, 0, 0.245], ["Se", "2g", 0, 0, 0.4345], ["Se", "2h", "1/3", "2/3", 0.0597], ["Se", "2i", "2/3", "1/3", 0.1799], ["Se", "2i", "2/3", "1/3", 0.3108]], "relaxed_in": "r²SCAN+rVV10", "starting_structure": "a calculated one, made by putting other elements into a structure from the Materials Project or the Crystallography Open Database and relaxing it with the learned potential PET-OMat"}, "ground_state": {"method": "r²SCAN+rVV10", "program": "our DFT code", "energy_above_hull_meV_per_atom": 62, "magnetic_order": "ferrimagnetic", "kind_of_order_is_decided_in_this_method": false}, "notes_on_the_results": {"notes": ["The remaining notes are on the crystal's structure and ground state.", "The magnetic order is undecided, since the lowest states are too close to rank with confidence.", "In its magnetic order, a distortion shifts atoms by up to 0.01 Å, which is averaged out in the structure that is given."]}, "run_times": {"this_property": ["Our DFT code, r²SCAN+rVV10 single point with Bader charges (24 atoms, 196 k-points, spin-polarised): 26 min on 16 vCPUs (AMD EPYC)."]}}